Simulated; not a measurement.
{"formula": "ZrAgAuZn", "space_group": "F-43m", "property": "orbital make-up of the electronic states", "method": {"name": "r²SCAN, with Löwdin's projections of the states", "program": "our DFT code", "known_error": "In our tests on 61 crystals, our DFT code and VASP agreed within 0.05 eV on a centre and 1 point on a share nine times in ten, but another choice of orbitals often changes a share by 10 to 60% of itself, and typically moves a centre by 0.1 eV, or by 0.3 for an early metal's d and 0.7 for a metal's p."}, "notes": ["Our DFT code projects the states on free atoms' orbitals, made orthogonal by Löwdin's method, and our own script averages over energy, so counts and shares are approximate.", "A shell's centre is the mean energy of the middle 80% of its filled states, over all its element's atoms, and its marks are the means around their 10% and 90% points. Its count includes its share of the bonds, so a formally empty shell has one too.", "In our tests against measurement (in arXiv:1505.05245 and arXiv:2007.11150), r²SCAN put the d states of Zn and Cd 1.6 to 3.2 eV too high.", "Energies are from the Fermi level, and states are counted down to −12 eV, or −17 for Zr 4d and Zn 3d. A shell may have gaps between its marks, so its centre is a mean and needn't be a level. Weight in a distant band can pull a mark far out, and the centre too.", "Densities of states are of both spins, and are converged to about 5%, except beside narrow peaks and in dips. Those at the Fermi level are averaged over about 0.1 eV, so beside a steep edge they take in its tail.", "The rest of the states lies in shells that aren't named, such as most elements' outer s, or in no orbital, as between the atoms. Most metals' empty p shells aren't projected on, so their neighbours' counts and shares take in part of that weight.", "These states are calculated without spin–orbit coupling, which would split Au 5d."], "values": {"filled_shells": {"Zr 4d": {"electrons_per_atom": 3.6, "centre_eV": -2.14, "lower_mark_eV": -6.1, "upper_mark_eV": -0.3}, "Ag 4d": {"electrons_per_atom": 9.8, "centre_eV": -4.83, "lower_mark_eV": -6.1, "upper_mark_eV": -3.5}, "Au 5d": {"electrons_per_atom": 9.6, "centre_eV": -5.05, "lower_mark_eV": -6.1, "upper_mark_eV": -3.6}, "Zn 3d": {"electrons_per_atom": 9.9, "centre_eV": -7.49, "lower_mark_eV": -7.6, "upper_mark_eV": -7.0}}, "states_at_the_fermi_level_per_eV_per_atom": 0.39, "mean_states_per_eV_per_atom_in_ranges_from_the_fermi_level": {"−1.5 to 0 eV": 0.52, "−0.3 to 0 eV": 0.51, "0 to 0.3 eV": 0.25, "0 to 1.5 eV": 0.34}, "shares_at_the_fermi_level_percent": {"Zr 4d": 69, "Ag 4d": 5, "Au 5d": 4, "Zn 3d": 1, "the rest": 22}, "states_at_the_fermi_level_per_eV_per_atom_of_its_element": {"Zr 4d": 1.07, "Ag 4d": 0.075, "Au 5d": 0.057, "Zn 3d": 0.015}}, "structure": {"cell": {"a": 6.546}, "sites": [["Zr", "4a", 0, 0, 0], ["Ag", "4b", 0.5, 0.5, 0.5], ["Au", "4c", 0.25, 0.25, 0.25], ["Zn", "4d", 0.75, 0.75, 0.75]], "relaxed_in": "r²SCAN", "starting_structure": "a calculated one from the Open Quantum Materials Database"}, "ground_state": {"method": "r²SCAN", "program": "our DFT code", "energy_above_hull_meV_per_atom": 83, "magnetic_order": "none"}, "notes_on_the_results": {"notes": ["Within 1.5 eV of the Fermi level the density of states, per eV and atom and averaged over about 0.1 eV, is highest (0.78) at −0.50 eV. It stays above half of that from −0.97 to −0.03 eV. Within 1.5 eV of the Fermi level it is lowest (0.17) at +0.30 eV."]}, "run_times": {"this_property": ["Our DFT code, r²SCAN single point with density of states (4 atoms, 9×9×9 k-mesh, 17×17×17 k-mesh for the density of states): 10 s on 4 vCPUs (AMD EPYC)."]}}